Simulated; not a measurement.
{"formula": "PbYbBr4", "space_group": "P2/m", "property": "band gap", "method": {"name": "HSE06, without phonons or spin–orbit coupling, but for the values that name the coupling", "program": "dft", "known_error": "In our tests on two compounds of divalent ytterbium, HSE06's gap without spin–orbit coupling was 0.3 and 0.85 eV narrower than the measured one."}, "notes": ["HSE06's band edges were sought on its k-mesh, at points where the ground state's bands lie at or near their edges, and where its own levels pointed to a narrower gap. So a place that symmetry doesn't fix is usually taken from those bands, and is only rough.", "The change that spin–orbit coupling makes to the gap is from HSE06 made self-consistent with it.", "HSE06 puts ytterbium's filled 4f levels too high, so a gap that starts from them is too narrow, and far too narrow with the coupling.", "Coordinates of k are in the reciprocal axes of the conventional cell.", "The remaining notes are on the crystal's structure and ground state.", "r²SCAN binds trivalent Yb too weakly, by about 0.6 eV for each Yb atom beyond its usual error, and divalent YbCl₂ by 0.4, in our tests against measurement.", "r²SCAN puts ytterbium's filled 4f states too high, so the real gap may be much wider than r²SCAN's."], "structure": {"cell": {"a": 6.272, "b": 4.252, "c": 7.491, "beta": 90.73}, "sites": [["Pb", "1a", 0, 0, 0], ["Yb", "1f", 0, 0.5, 0.5], ["Br", "2m", 0.253, 0, 0.3484], ["Br", "2n", 0.2649, 0.5, 0.8175]], "relaxed_in": "r²SCAN+rVV10", "starting_structure": "a calculated one from the Open Quantum Materials Database"}, "values": {"band_gap_eV": 2.27, "gap_type": "direct", "valence_top_at": "near k = (0.33, 0, 0)", "conduction_bottom_at": "near k = (0.33, 0, 0)", "least_direct_gap_eV": 2.27, "band_gap_with_spin_orbit_eV": 1.15, "least_direct_gap_with_spin_orbit_eV": 1.15}, "ground_state": {"method": "r²SCAN+rVV10", "program": "dft", "energy_above_hull_meV_per_atom": 41, "band_gap_eV": 0.38, "band_gap_with_spin_orbit_eV": 0.0, "magnetic_order": "none"}, "notes_on_the_results": {"notes": ["The valence bands are as high at Γ, to within 0.01 eV.", "The remaining notes are on the crystal's structure and ground state.", "Spin–orbit coupling takes the ground state's density of states at the Fermi level from 0.00 to 2.36 per eV per atom."]}, "run_times": {"this_property": ["HSE06 single point with band energies, 2 runs (6 atoms): 1.9 min (48 k-points, bands at 7 k-points) and 3.0 min (105 k-points, bands at 10 k-points) on 16 vCPUs (Intel Xeon).", "HSE06+SOC single point with band energies (6 atoms, 48 k-points, bands at 3 k-points): 9.7 min on 16 vCPUs (Intel Xeon).", "Together these used 3.9 vCPU-hours."]}}